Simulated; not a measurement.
{"formula": "Zr4FeZn", "space_group": "P4/mcc", "property": "orbital make-up of the electronic states", "method": {"name": "r²SCAN, with Löwdin's projections of the states", "program": "our DFT code", "known_error": "In our tests on 61 crystals, our DFT code and VASP agreed within 0.05 eV on a centre and 1 point on a share nine times in ten, but another choice of orbitals often changes a share by 10 to 60% of itself, and typically moves a centre by 0.1 eV, or by 0.3 for an early metal's d and 0.7 for a metal's p."}, "notes": ["Our DFT code projects the states on free atoms' orbitals, made orthogonal by Löwdin's method, and our own script averages over energy, so counts and shares are approximate.", "A shell's centre is the mean energy of the middle 80% of its filled states, over all its element's atoms, and its marks are the means around their 10% and 90% points. Its count includes its share of the bonds, so a formally empty shell has one too.", "In our tests against measurement (in arXiv:1505.05245 and arXiv:2007.11150), r²SCAN put the d states of Zn and Cd 1.6 to 3.2 eV too high.", "Energies are from the Fermi level, and states are counted down to −12 eV, or −17 for Zr 4d and Zn 3d. A shell may have gaps between its marks, so its centre is a mean and needn't be a level. Weight in a distant band can pull a mark far out, and the centre too.", "Densities of states are of both spins, and are converged to about 5%, except beside narrow peaks and in dips. Those at the Fermi level are averaged over about 0.1 eV, so beside a steep edge they take in its tail.", "The rest of the states lies in shells that aren't named, such as most elements' outer s, or in no orbital, as between the atoms. Most metals' empty p shells aren't projected on, so their neighbours' counts and shares take in part of that weight.", "The remaining notes are on the crystal's structure and ground state.", "r²SCAN puts the magnetic metals Cr, Fe and Co too low in energy beside many of their compounds, so one that has been made can seem unstable, most of all where that element is among its competing phases.", "r²SCAN can give a metal moments that are too large, or that the real one lacks, and can choose the wrong order."], "structure": {"cell": {"a": 6.673, "c": 5.288}, "sites": [["Zr", "8m", 0.1514, 0.331, 0], ["Fe", "2a", 0, 0, 0.25], ["Zn", "2c", 0.5, 0.5, 0.25]], "relaxed_in": "r²SCAN", "starting_structure": "a calculated one from the Alexandria database"}, "values": {"filled_shells": {"Zr 4d": {"electrons_per_atom": 3.2, "centre_eV": -1.35, "lower_mark_eV": -3.4, "upper_mark_eV": -0.2}, "Fe 3d": {"electrons_per_atom": 6.8, "centre_eV": -2.39, "lower_mark_eV": -3.4, "upper_mark_eV": -0.8}, "Zn 3d": {"electrons_per_atom": 9.9, "centre_eV": -7.23, "lower_mark_eV": -7.6, "upper_mark_eV": -7.0}}, "states_at_the_fermi_level_per_eV_per_atom": 1.04, "mean_states_per_eV_per_atom_in_ranges_from_the_fermi_level": {"−1.5 to 0 eV": 1.24, "−0.3 to 0 eV": 1.22, "0 to 0.3 eV": 1.01, "0 to 1.5 eV": 1.01}, "shares_at_the_fermi_level_percent": {"Zr 4d": 74, "Fe 3d": 8, "the rest": 18}, "states_at_the_fermi_level_per_eV_per_atom_of_its_element": {"Zr 4d": 1.15, "Fe 3d": 0.53, "Zn 3d": 0.016}}, "ground_state": {"method": "r²SCAN", "program": "our DFT code", "energy_above_hull_meV_per_atom": 57, "magnetic_order": "antiferromagnetic"}, "notes_on_the_results": {"notes": ["Within 1.5 eV of the Fermi level the density of states, per eV and atom and averaged over about 0.1 eV, is highest (1.46) at −0.55 eV. Within 1.5 eV of the Fermi level it is lowest (0.79) at the upper end of that range."]}, "run_times": {"this_property": ["Our DFT code, r²SCAN single point with density of states (24 atoms, 112 k-points, 637-point k-mesh for the density of states, spin-polarised): 79 s on 16 vCPUs (AMD EPYC)."]}}